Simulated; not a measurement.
{"formula": "HfPt3Al", "space_group": "C2/m", "property": "Bader charges", "method": {"name": "r²SCAN, with Bader's analysis of the density", "program": "our DFT code", "known_error": "In our tests on over 100 crystals, our DFT code's and VASP's mean charges of an element differed by 0.01 e in the median, and by about 0.3 e at most, in perchlorates, where our DFT code's match a calculation with all the electrons."}, "notes": ["Sites are numbered by element in the order of the structure's list, and are given only where an element's atoms differ by 0.05 e or more.", "A Bader charge is not an oxidation state: in a salt it's usually smaller, and in an alloy it also counts how the atoms share the space.", "Our own script averages the atoms' charges, and gives any maximum of the density on a bond between two like atoms of a non-metal or metalloid to those atoms.", "Electrons between the atoms, as in an electride, count as an atom's unless the density has a maximum there.", "The values leave out spin–orbit coupling."], "values": {"mean_charges_e": {"Hf": 1.94, "Pt": -1.31, "Al": 1.98}, "charges_of_unlike_sites_e": {"Pt1": -1.15, "Pt2": -1.36, "Pt3": -1.41}, "mean_basin_volumes_Å3": {"Hf": 11.5, "Pt": 21.4, "Al": 6.3}}, "structure": {"cell": {"a": 13.165, "b": 4.718, "c": 5.551, "beta": 108.36}, "sites": [["Hf", "4i", 0.1847, 0, 0.1381], ["Pt", "4i", 0.0073, 0, 0.264], ["Pt", "4i", 0.2105, 0, 0.6587], ["Pt", "4i", 0.3889, 0, 0.1223], ["Al", "4i", 0.4055, 0, 0.6004]], "relaxed_in": "r²SCAN", "starting_structure": "a calculated one from the Alexandria database"}, "ground_state": {"method": "r²SCAN", "program": "our DFT code", "energy_above_hull_meV_per_atom": 108, "magnetic_order": "none"}, "run_times": {"this_property": ["Our DFT code, r²SCAN single point with Bader charges (10 atoms, 576 k-points): 31 s on 16 vCPUs (Intel Xeon)."]}}